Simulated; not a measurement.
{"formula": "Hf2CuAuGa2", "space_group": "P3m1", "property": "band gap", "method": {"name": "HSE06, without phonons or spin–orbit coupling", "program": "dft", "known_error": "In our tests HSE06 closed several narrow gaps, of up to 0.3 eV, and an optical one of 0.75 eV. A zero can also be false where the real crystal has a lower symmetry."}, "structure": {"cell": {"a": 4.248, "c": 6.586}, "sites": [["Hf", "1a", 0, 0, 0], ["Hf", "1a", 0, 0, 0.4857], ["Cu", "1b", "1/3", "2/3", 0.2054], ["Au", "1b", "1/3", "2/3", 0.7916], ["Ga", "1c", "2/3", "1/3", 0.2688], ["Ga", "1c", "2/3", "1/3", 0.6988]], "relaxed_in": "r²SCAN", "starting_structure": "a calculated one from the Open Quantum Materials Database"}, "values": {"band_gap_eV": 0.0, "band_gap_with_spin_orbit_eV": null}, "ground_state": {"method": "r²SCAN", "program": "dft", "energy_above_hull_meV_per_atom": 21, "band_gap_eV": 0.0, "band_gap_with_spin_orbit_eV": 0.0, "magnetic_order": "none"}, "notes_on_the_results": {"notes": ["HSE06 with spin–orbit coupling wasn't run, since so plain a metal would have no gap with it either."]}, "run_times": {"this_property": ["HSE06 single point with band energies (6 atoms, 196 k-points, bands at 4 k-points): 49 s on 16 vCPUs (AMD EPYC)."]}}